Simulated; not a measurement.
{"formula": "Rb3Ho3PaS8", "space_group": "R-3m", "property": "magnetic ground state among collinear orders", "method": {"name": "r²SCAN+rVV10", "program": "our DFT code", "known_error": "On compounds of Ce, Yb and the actinides in our tests, it told rightly whether a magnet has a net moment or is an antiferromagnet in 29 of 41, and gave moments to 30 of 43 that have no magnetic order. Its competing phases and elements may have used any of our builds. Put on one zero, their energies agreed within 0.13 meV per atom in nine of ten, but about one magnetic run in fifty ended in another state."}, "notes": ["The moments are spins alone, and a site's is that within a sphere whose radius is about 0.4 of its atom's shortest bond.", "The values with spin–orbit coupling rest on a further run, with no atom moved and the spins started along c. All the others leave it out. That run, and the one without it on the same k-points, are VASP's in r²SCAN, since our DFT code can't add it with our PAW files that hold 4f electrons in the core. VASP's hold them there too.", "Few compounds of Pa have been made, so a missing competing phase is likelier than usual.", "Ho is calculated as trivalent, with its 4f electrons held in the core, so their moment and levels are left out. Its PAW file is pslibrary's, regenerated with an added f projector that was set by agreement with VASP.", "A partly filled 5f shell has several states in r²SCAN, and a calculation can end in one that is up to 0.1 eV per atom above the lowest, with another gap and another ranking of the magnetic orders.", "The moments on protactinium are the spins alone, without the orbital moment, which opposes the spin and is usually as large or larger. The real moments on protactinium, and their order, may be quite different, or they may vanish.", "r²SCAN puts the filled 5f levels of protactinium too high and the empty ones too low, so the real gap may be much wider than r²SCAN's.", "The ground state's values with spin–orbit coupling are our DFT code's without it, plus the changes that VASP finds in r²SCAN, since our DFT code can't add it with our PAW files that hold 4f electrons in the core.", "The nearest spins form triangles, whose three spins can't all be opposed. So a non-collinear order, which this search leaves out, may be lower."], "caution": "Some of these results are doubtful; see the notes after them.", "values": {"magnetic_order_without_4f_moments": "antiferromagnetic", "kind_of_order_is_decided_in_this_method": false, "net_moment_without_4f_moments_μB_per_formula_unit": 0.0, "site_moments_without_4f_moments_μB": {"Pa": [0.9, -0.9]}, "with_spin_orbit": {"sizes_of_spin_moments_without_4f_moments_μB": {"Pa": 0.88}}, "without_it_on_the_same_k_points": {"sizes_of_spin_moments_without_4f_moments_μB": {"Pa": 0.92}}, "list_of_orders": [{"order": "the ground state's order (spins opposed in 2/3 of the Pa–Pa pairs at 8.01 Å and 1/3 at 8.99 Å)", "energy_meV_per_magnetic_atom": -0.3}, {"order": "spins opposed in 2/3 of the Pa–Pa pairs at 8.01 Å and 2/3 at 8.99 Å", "energy_meV_per_magnetic_atom": -0.3}, {"order": "spins opposed in none of the Pa–Pa pairs at 8.01 Å and all at 8.99 Å", "energy_meV_per_magnetic_atom": 0.0}, {"order": "parallel spins", "energy_meV_per_magnetic_atom": 0}]}, "structure": {"cell": {"a": 8.012, "c": 23.116}, "sites": [["Rb", "9d", 0.5, 0, 0.5], ["Ho", "9e", 0.5, 0, 0], ["Pa", "3a", 0, 0, 0], ["S", "6c", 0, 0, 0.2699], ["S", "18h", 0.1669, 0.8331, 0.0634]], "relaxed_in": "r²SCAN+rVV10", "starting_structure": "a calculated one from the Alexandria database"}, "ground_state": {"method": "r²SCAN+rVV10", "program": "our DFT code", "energy_above_hull_meV_per_atom": 11}, "notes_on_the_results": {"notes": ["By their coarse meshes of k-points, the list's energies can be several meV off.", "The magnetic order is undecided, since the lowest states are too close to rank with confidence. One of them has a net moment of 1.0 μB per formula unit, and the values are for another. Spins are opposed in 2/3 of the Pa–Pa pairs at 8.01 Å and in 1/3 at 8.99 Å. The spins form alternating (101) layers, 6.6 Å apart. With its spins parallel, the net moment is 1.00 μB per formula unit, which counts the spin outside the spheres too. The spins lie 8.0 Å or more apart and hardly couple, so they would be paramagnetic at all but the lowest temperatures.", "This is the lowest state found from five collinear starts. The list's distances and energies, per Pa, are from rougher runs with fewer k-points, on the structure relaxed from parallel spins. With the full k-points, and relaxed only where that promised a gain, this state lies 0.3 meV per Pa below parallel spins. Relaxing this order promised next to no gain, so its structure is the one to which the parallel start relaxed. The gap depends on the order: in r²SCAN+rVV10 and on the same k-points, another state, with a net moment of 1.0 μB per formula unit, has a gap that is 0.06 eV narrower. The list leaves out the state without moments, which lies at +464.", "The ground state's band edges weren't searched for again with spin–orbit coupling, so its gap with that may be too wide."]}}